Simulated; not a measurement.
{"series": "dissociative adsorption, as the face changes (reaction: Ge₂H₆(g) → Ge₂H₅* + H*; crystal: Si; cover of the other sites: none)", "what_changes": "the face", "about": "These values are gathered from the members' own records, and the series may have further members that aren't given here. A pair of members is compared in the methods that have both. The methods disagree on it if two put it in opposite orders, each by more than any stated margin, and it's otherwise too close to tell if one is within that margin. Signs are counted likewise. A percentage is null where the mean size is within the margin. Agreement between methods doesn't show that they're right.", "quantities": [{"quantity": "the barrier from the lowest earlier minimum on the surface to the saddle, in eV", "methods_and_checks": ["Plane-wave PAW DFT on slabs in the DFT code, with no zero-point terms. A learned potential proposed the structures, r²SCAN+rVV10 converged them, and any other method is a single point on those. This sort of step missed our check against measurements. Against 3 measured activation energies of hydrides' and HCl's sticking on Si(001) and Ge(001), with zero-point terms added and the lowest of our mechanisms for each, r²SCAN+rVV10 was off by 0.33 eV on average (98% of their mean size), and too low in each. On the same structures the error was 0.26 eV (77%) in HSE06-D3(BJ), 0.21 eV (62%) in rev-vdW-DF2, 0.19 eV (57%) in RPBE. An apparent activation energy of sticking is only a rough measure of the saddle's energy from the gas. RPBE has no dispersion term, so can put a state that dispersion binds, as it does a large adsorbed molecule, far too high. The methods' agreement is therefore also counted without it."], "members": [{"member": "(001)-2×1 with rebonded SB steps, at two neighbouring rebonded atoms at a step's foot (bare Si and bare Si)", "note": "Its own record lists a doubt.", "r²SCAN+rVV10": 0.18, "HSE06-D3(BJ)": 0.26, "rev-vdW-DF2": 0.15, "RPBE": 0.31}, {"member": "(001)-2×1, at the two atoms of one dimer (bare Si and bare Si)", "r²SCAN+rVV10": 0.29, "HSE06-D3(BJ)": 0.36, "rev-vdW-DF2": 0.32, "RPBE": 0.25}], "agreement": {"margin": 0.03, "all methods but RPBE": {"on_each_member's_sign": {"agree": 2, "disagree": 0}, "on_each_pair's_order": {"agree": 1, "disagree": 0}}, "all methods": {"on_each_member's_sign": {"agree": 2, "disagree": 0}, "on_each_pair's_order": {"agree": 0, "disagree": 1}}, "HSE06-D3(BJ) against r²SCAN+rVV10": {"on_each_member's_sign": {"agree": 2, "disagree": 0}, "on_each_pair's_order": {"agree": 1, "disagree": 0}, "mean_difference": 0.075, "mean_absolute_difference_as_percent_of_the_mean_size": 31.9, "mean_absolute_difference_in_changes_between_members_as_percent_of_their_mean_size": 9.1}, "rev-vdW-DF2 against r²SCAN+rVV10": {"on_each_member's_sign": {"agree": 2, "disagree": 0}, "on_each_pair's_order": {"agree": 1, "disagree": 0}, "mean_difference": 0.0, "mean_absolute_difference_as_percent_of_the_mean_size": 12.8, "mean_absolute_difference_in_changes_between_members_as_percent_of_their_mean_size": 54.5}, "RPBE against r²SCAN+rVV10": {"on_each_member's_sign": {"agree": 2, "disagree": 0}, "on_each_pair's_order": {"agree": 0, "disagree": 1}, "mean_difference": 0.045, "mean_absolute_difference_as_percent_of_the_mean_size": 36.2, "mean_absolute_difference_in_changes_between_members_as_percent_of_their_mean_size": 154.5}}}, {"quantity": "the largest rise on the whole way from the reactants to the products, any desorption included, in eV", "methods_and_checks": ["Plane-wave PAW DFT on slabs in the DFT code, with no zero-point terms. A learned potential proposed the structures, r²SCAN+rVV10 converged them, and any other method is a single point on those. This sort of step missed our check against measurements. Against 3 measured activation energies of hydrides' and HCl's sticking on Si(001) and Ge(001), with zero-point terms added and the lowest of our mechanisms for each, r²SCAN+rVV10 was off by 0.33 eV on average (98% of their mean size), and too low in each. On the same structures the error was 0.26 eV (77%) in HSE06-D3(BJ), 0.21 eV (62%) in rev-vdW-DF2, 0.19 eV (57%) in RPBE. An apparent activation energy of sticking is only a rough measure of the saddle's energy from the gas. RPBE has no dispersion term, so can put a state that dispersion binds, as it does a large adsorbed molecule, far too high. The methods' agreement is therefore also counted without it."], "members": [{"member": "(001)-2×1 with rebonded SB steps, at two neighbouring rebonded atoms at a step's foot (bare Si and bare Si)", "note": "Its own record lists a doubt.", "r²SCAN+rVV10": 0.18, "HSE06-D3(BJ)": 0.26, "rev-vdW-DF2": 0.15, "RPBE": 0.31}, {"member": "(001)-2×1, at the two atoms of one dimer (bare Si and bare Si)", "r²SCAN+rVV10": 0.29, "HSE06-D3(BJ)": 0.36, "rev-vdW-DF2": 0.32, "RPBE": 0.31}], "agreement": {"margin": 0.03, "all methods but RPBE": {"on_each_member's_sign": {"agree": 2, "disagree": 0}, "on_each_pair's_order": {"agree": 1, "disagree": 0}}, "all methods": {"on_each_member's_sign": {"agree": 2, "disagree": 0}, "on_each_pair's_order": {"agree": 0, "disagree": 0, "too_close_to_tell": 1}}, "HSE06-D3(BJ) against r²SCAN+rVV10": {"on_each_member's_sign": {"agree": 2, "disagree": 0}, "on_each_pair's_order": {"agree": 1, "disagree": 0}, "mean_difference": 0.075, "mean_absolute_difference_as_percent_of_the_mean_size": 31.9, "mean_absolute_difference_in_changes_between_members_as_percent_of_their_mean_size": 9.1}, "rev-vdW-DF2 against r²SCAN+rVV10": {"on_each_member's_sign": {"agree": 2, "disagree": 0}, "on_each_pair's_order": {"agree": 1, "disagree": 0}, "mean_difference": 0.0, "mean_absolute_difference_as_percent_of_the_mean_size": 12.8, "mean_absolute_difference_in_changes_between_members_as_percent_of_their_mean_size": 54.5}, "RPBE against r²SCAN+rVV10": {"on_each_member's_sign": {"agree": 2, "disagree": 0}, "on_each_pair's_order": {"agree": 0, "disagree": 0, "too_close_to_tell": 1}, "mean_difference": 0.075, "mean_absolute_difference_as_percent_of_the_mean_size": 31.9, "mean_absolute_difference_in_changes_between_members_as_percent_of_their_mean_size": 100.0}}}, {"quantity": "the saddle's energy from the gas, in eV", "methods_and_checks": ["Plane-wave PAW DFT on slabs in the DFT code, with no zero-point terms. A learned potential proposed the structures, r²SCAN+rVV10 converged them, and any other method is a single point on those. This sort of step missed our check against measurements. Against 3 measured activation energies of hydrides' and HCl's sticking on Si(001) and Ge(001), with zero-point terms added and the lowest of our mechanisms for each, r²SCAN+rVV10 was off by 0.33 eV on average (98% of their mean size), and too low in each. On the same structures the error was 0.26 eV (77%) in HSE06-D3(BJ), 0.21 eV (62%) in rev-vdW-DF2, 0.19 eV (57%) in RPBE. An apparent activation energy of sticking is only a rough measure of the saddle's energy from the gas. RPBE has no dispersion term, so can put a state that dispersion binds, as it does a large adsorbed molecule, far too high. The methods' agreement is therefore also counted without it."], "members": [{"member": "(001)-2×1 with rebonded SB steps, at two neighbouring rebonded atoms at a step's foot (bare Si and bare Si)", "note": "Its own record lists a doubt.", "r²SCAN+rVV10": -0.62, "HSE06-D3(BJ)": -0.77, "rev-vdW-DF2": -0.61, "RPBE": 0.26}, {"member": "(001)-2×1, at the two atoms of one dimer (bare Si and bare Si)", "r²SCAN+rVV10": -0.42, "HSE06-D3(BJ)": -0.56, "rev-vdW-DF2": -0.36, "RPBE": 0.31}], "agreement": {"margin": 0.03, "all methods but RPBE": {"on_each_member's_sign": {"agree": 2, "disagree": 0}, "on_each_pair's_order": {"agree": 1, "disagree": 0}}, "all methods": {"on_each_member's_sign": {"agree": 0, "disagree": 2}, "on_each_pair's_order": {"agree": 1, "disagree": 0}}, "HSE06-D3(BJ) against r²SCAN+rVV10": {"on_each_member's_sign": {"agree": 2, "disagree": 0}, "on_each_pair's_order": {"agree": 1, "disagree": 0}, "mean_difference": -0.145, "mean_absolute_difference_as_percent_of_the_mean_size": 27.9, "mean_absolute_difference_in_changes_between_members_as_percent_of_their_mean_size": 5.0}, "rev-vdW-DF2 against r²SCAN+rVV10": {"on_each_member's_sign": {"agree": 2, "disagree": 0}, "on_each_pair's_order": {"agree": 1, "disagree": 0}, "mean_difference": 0.035, "mean_absolute_difference_as_percent_of_the_mean_size": 6.7, "mean_absolute_difference_in_changes_between_members_as_percent_of_their_mean_size": 25.0}, "RPBE against r²SCAN+rVV10": {"on_each_member's_sign": {"agree": 0, "disagree": 2}, "on_each_pair's_order": {"agree": 1, "disagree": 0}, "mean_difference": 0.805, "mean_absolute_difference_as_percent_of_the_mean_size": 154.8, "mean_absolute_difference_in_changes_between_members_as_percent_of_their_mean_size": 75.0}}}, {"quantity": "the adsorption energy, in eV", "methods_and_checks": ["Plane-wave PAW DFT on slabs in the DFT code, with no zero-point terms. A learned potential proposed the structures, r²SCAN+rVV10 converged them, and any other method is a single point on those. This sort of step missed our check against measurements. Against 3 measured activation energies of hydrides' and HCl's sticking on Si(001) and Ge(001), with zero-point terms added and the lowest of our mechanisms for each, r²SCAN+rVV10 was off by 0.33 eV on average (98% of their mean size), and too low in each. On the same structures the error was 0.26 eV (77%) in HSE06-D3(BJ), 0.21 eV (62%) in rev-vdW-DF2, 0.19 eV (57%) in RPBE. An apparent activation energy of sticking is only a rough measure of the saddle's energy from the gas. RPBE has no dispersion term, so can put a state that dispersion binds, as it does a large adsorbed molecule, far too high. The methods' agreement is therefore also counted without it."], "members": [{"member": "(001)-2×1 with rebonded SB steps, at two neighbouring rebonded atoms at a step's foot (bare Si and bare Si)", "note": "Its own record lists a doubt.", "r²SCAN+rVV10": -0.8, "HSE06-D3(BJ)": -1.04, "rev-vdW-DF2": -0.76, "RPBE": -0.05}, {"member": "(001)-2×1, at the two atoms of one dimer (bare Si and bare Si)", "r²SCAN+rVV10": -0.71, "HSE06-D3(BJ)": -0.91, "rev-vdW-DF2": -0.68, "RPBE": 0.05}], "agreement": {"margin": 0.03, "all methods but RPBE": {"on_each_member's_sign": {"agree": 2, "disagree": 0}, "on_each_pair's_order": {"agree": 1, "disagree": 0}}, "all methods": {"on_each_member's_sign": {"agree": 1, "disagree": 1}, "on_each_pair's_order": {"agree": 1, "disagree": 0}}, "HSE06-D3(BJ) against r²SCAN+rVV10": {"on_each_member's_sign": {"agree": 2, "disagree": 0}, "on_each_pair's_order": {"agree": 1, "disagree": 0}, "mean_difference": -0.22, "mean_absolute_difference_as_percent_of_the_mean_size": 29.1, "mean_absolute_difference_in_changes_between_members_as_percent_of_their_mean_size": 44.4}, "rev-vdW-DF2 against r²SCAN+rVV10": {"on_each_member's_sign": {"agree": 2, "disagree": 0}, "on_each_pair's_order": {"agree": 1, "disagree": 0}, "mean_difference": 0.035, "mean_absolute_difference_as_percent_of_the_mean_size": 4.6, "mean_absolute_difference_in_changes_between_members_as_percent_of_their_mean_size": 11.1}, "RPBE against r²SCAN+rVV10": {"on_each_member's_sign": {"agree": 1, "disagree": 1}, "on_each_pair's_order": {"agree": 1, "disagree": 0}, "mean_difference": 0.755, "mean_absolute_difference_as_percent_of_the_mean_size": 100.0, "mean_absolute_difference_in_changes_between_members_as_percent_of_their_mean_size": 11.1}}}, {"quantity": "the reaction energy, in eV", "methods_and_checks": ["Plane-wave PAW DFT on slabs in the DFT code, with no zero-point terms. A learned potential proposed the structures, r²SCAN+rVV10 converged them, and any other method is a single point on those. This sort of step missed our check against measurements. Against 3 measured activation energies of hydrides' and HCl's sticking on Si(001) and Ge(001), with zero-point terms added and the lowest of our mechanisms for each, r²SCAN+rVV10 was off by 0.33 eV on average (98% of their mean size), and too low in each. On the same structures the error was 0.26 eV (77%) in HSE06-D3(BJ), 0.21 eV (62%) in rev-vdW-DF2, 0.19 eV (57%) in RPBE. An apparent activation energy of sticking is only a rough measure of the saddle's energy from the gas. RPBE has no dispersion term, so can put a state that dispersion binds, as it does a large adsorbed molecule, far too high. The methods' agreement is therefore also counted without it."], "members": [{"member": "(001)-2×1 with rebonded SB steps, at two neighbouring rebonded atoms at a step's foot (bare Si and bare Si)", "note": "Its own record lists a doubt.", "r²SCAN+rVV10": -3.07, "HSE06-D3(BJ)": -3.28, "rev-vdW-DF2": -2.8, "RPBE": -2.13}, {"member": "(001)-2×1, at the two atoms of one dimer (bare Si and bare Si)", "r²SCAN+rVV10": -2.78, "HSE06-D3(BJ)": -2.92, "rev-vdW-DF2": -2.55, "RPBE": -1.83}], "agreement": {"margin": 0.03, "all methods but RPBE": {"on_each_member's_sign": {"agree": 2, "disagree": 0}, "on_each_pair's_order": {"agree": 1, "disagree": 0}}, "all methods": {"on_each_member's_sign": {"agree": 2, "disagree": 0}, "on_each_pair's_order": {"agree": 1, "disagree": 0}}, "HSE06-D3(BJ) against r²SCAN+rVV10": {"on_each_member's_sign": {"agree": 2, "disagree": 0}, "on_each_pair's_order": {"agree": 1, "disagree": 0}, "mean_difference": -0.175, "mean_absolute_difference_as_percent_of_the_mean_size": 6.0, "mean_absolute_difference_in_changes_between_members_as_percent_of_their_mean_size": 24.1}, "rev-vdW-DF2 against r²SCAN+rVV10": {"on_each_member's_sign": {"agree": 2, "disagree": 0}, "on_each_pair's_order": {"agree": 1, "disagree": 0}, "mean_difference": 0.25, "mean_absolute_difference_as_percent_of_the_mean_size": 8.5, "mean_absolute_difference_in_changes_between_members_as_percent_of_their_mean_size": 13.8}, "RPBE against r²SCAN+rVV10": {"on_each_member's_sign": {"agree": 2, "disagree": 0}, "on_each_pair's_order": {"agree": 1, "disagree": 0}, "mean_difference": 0.945, "mean_absolute_difference_as_percent_of_the_mean_size": 32.3, "mean_absolute_difference_in_changes_between_members_as_percent_of_their_mean_size": 3.4}}}]}